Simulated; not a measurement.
{"material": "Ba₀.₅Sr₀.₅ZrO₃/PbZrO₃ on Ba₀.₅Sr₀.₅ZrO₃(001)", "family": "junctions of perovskite oxides", "design": {"substrate": "Ba0.5Sr0.5ZrO3", "face": "001", "first": "Ba0.5Sr0.5ZrO3", "second": "PbZrO3"}, "junction": "Ba₀.₅Sr₀.₅ZrO₃/PbZrO₃ on Ba₀.₅Sr₀.₅ZrO₃(001)", "structure": "perovskite", "substrate": "Ba₀.₅Sr₀.₅ZrO₃", "face": "(001)", "method": {"program": "dft", "version": "0.2.0 for most permittivities and relaxations of superlattices", "settings": "PAW at 520 eV. Each layer is relaxed in r²SCAN as a strained bulk crystal. Its band edges are those of a dielectric-dependent hybrid, which is PBE0 with its share of exact exchange set once to the inverse of the layer's electronic permittivity in r²SCAN. r²SCAN adds the shifts from a finer k-mesh and from spin–orbit coupling. The potentials at the atoms of an r²SCAN superlattice line up the two layers, whose middles are held while the interfaces relax, and the barriers are the mean of its two interfaces'."}, "check_against_measurements": {"summary": "The barrier for holes was compared with five measured junctions (Schafranek et al., 2011; Treske et al., 2015; Baniecki et al., 2017; Kim et al., 2019; Hoffmann et al., 2026), which are too few for a verdict. Two of the five are photoemission values that their authors think 0.3 and 0.4 eV too small, and two more junctions were left out since laboratories disagree. Its mean error was 0.58 eV in a value, more than the measured values' mean size of 0.34 eV, and 0.43 eV in a change between two junctions, which beats predicting no change (0.73 eV) only through one of the five. Two barriers calculated as 1.1 eV were measured as 0.16 and 0.30 eV, and one calculated as −0.54 eV as 0.15 eV. HSE06, which hadn't been chosen beforehand, did better on the same five, with 0.37 eV in a value and 0.16 eV in a change. The barrier for electrons did worse than predicting no change, with a mean error of 1.2 eV on six junctions, whose values were derived from valence offsets and gaps, or from tunnelling fits that their authors call underestimates (Kim et al., 2017 and 2019; Cho et al., 2021). Alloys and the gaps are unchecked.", "properties": {"barrier for holes": {"bar": "missed, with too few cases, an error in a change of 0.43 eV, against a bar of 0.35 and 0.73 for predicting no change, and an error in a value of 0.58 eV, against a bar of 0.17", "least_change_taken_as_resolved": "0.75 eV"}}, "failed": {"barrier for electrons": "an error in a change of 0.83 eV, against a bar of 0.13 and 0.27 for predicting no change"}}, "warnings": "An alloy is one small ordered cell, the interfaces are undoped, and the atoms don't vibrate. Whether a layer could be grown, or would relax its strain, separate or take another structure, is untested. Each bulk layer keeps a centre of inversion, so a ferroelectric is calculated unpolarised. The superlattice's free planes can polarise. In five junctions with a titanate, barring their moves in the plane changed the r²SCAN line-up by up to 0.05 eV. Relaxed in the DFT code's r²SCAN, eleven alloys' lattice constants lay from 0.1% below to 0.8% above the interpolated ones, so an alloy's strains can be out by that much. Two B cations in equal amounts are in rock-salt order, whose gap may be far from a random alloy's. The layers share an AO plane at one interface and a BO₂ plane at the other, and the barriers are the mean of the two. Those planes leave no charge even where the cations' valences differ, so any electron gas is left out.", "definitions": "The barrier for electrons is the second layer's conduction edge less the first's, and that for holes is the first's valence edge less the second's. Of the four methods, the last is the result, and the only one that the check against measurements speaks of. The substrate only sets the lattice in the plane. Strain is positive under tension, against a lattice that in an alloy is interpolated linearly between calculated ones.", "barriers_from_the_first_layer_into_the_second_eV": {"r²SCAN": {"electrons": -0.499, "holes": -0.517}, "HSE06": {"electrons": -0.627, "holes": -0.794}, "dielectric-dependent hybrid": {"electrons": -0.798, "holes": -1.06}, "that hybrid with spin–orbit coupling": {"electrons": -1.132, "holes": -1.051}}, "calculated_alignment": "straddling (type I)", "layers": [{"material": "Ba₀.₅Sr₀.₅ZrO₃", "is_an_ordered_model_of_an_alloy": true, "strains_along_the_cell_vectors_in_the_plane_percent": [0.0, 0.0], "principal_strains_in_the_plane_percent": [0.0, 0.0], "strain_along_the_growth_percent": 0.06, "mean_bonds_A": {"Zr–O": 2.102}, "mean_B_O_B_angles_degrees": {"in the plane": 164.9, "across the plane": 162.2}, "electronic_permittivity_r2scan": 4.37, "share_of_exact_exchange": 0.229, "orbitals_of_the_edges_r2scan": {"valence": {"O 2p": 0.995}, "conduction": {"O 2p": 0.019, "Zr 4d": 0.981}}, "gap_eV": {"r²SCAN": 3.962, "HSE06": 4.942, "dielectric-dependent hybrid": 5.503, "that hybrid with spin–orbit coupling": 5.496}, "structure_before_relaxing_A": {"symbols": ["O", "O", "O", "O", "O", "O", "O", "O", "O", "O", "O", "O", "Zr", "Zr", "Zr", "Zr", "Ba", "Sr", "Ba", "Sr"], "cell": [[5.88, 0.0, 0.0], [0.0, 5.88, 0.0], [0.0, 0.0, 8.315]], "positions": [[1.323, 1.617, -0.207889], [4.263, 1.323, 0.207889], [1.617, 4.557, -0.207889], [4.557, 4.263, 0.207889], [0.29398, 0.0, 2.07875], [2.64602, 2.94, 2.07875], [1.323, 1.617, 4.365389], [4.263, 1.323, 3.949611], [1.617, 4.557, 4.365389], [4.557, 4.263, 3.949611], [-0.29398, 0.0, 6.23625], [3.23398, 2.94, 6.23625], [0.0, 0.0, 0.0], [2.94, 2.94, 0.0], [0.0, 0.0, 4.1575], [2.94, 2.94, 4.1575], [2.94, 0.0, 2.07875], [0.0, 2.94, 2.07875], [2.94, 0.0, 6.23625], [0.0, 2.94, 6.23625]]}, "structure_after_relaxing_A": {"symbols": ["O", "O", "O", "O", "O", "O", "O", "O", "O", "O", "O", "O", "Zr", "Zr", "Zr", "Zr", "Ba", "Sr", "Ba", "Sr"], "cell": [[5.88, 0.0, 0.0], [0.0, 5.88, 0.0], [0.0, 0.0, 8.320197]], "positions": [[1.317012, 1.623111, 8.009708], [4.28712, 1.347071, 0.016432], [1.59288, 4.532929, 8.303765], [4.562988, 4.256889, 0.31049], [0.19036, 0.260684, 2.080049], [2.66041, 2.770754, 2.080049], [1.317012, 1.623111, 4.470588], [4.28712, 1.347071, 4.143666], [1.59288, 4.532929, 4.176531], [4.562988, 4.256889, 3.849609], [5.68964, -0.260684, 6.240148], [3.21959, 3.109246, 6.240148], [-0.0, 0.0, 0.0], [2.94, 2.94, 0.0], [-0.0, 0.0, 4.160099], [2.94, 2.94, 4.160099], [2.973839, -0.037858, 2.080049], [0.04329, 2.884659, 2.080049], [2.906161, 0.037858, 6.240148], [-0.04329, 2.995341, 6.240148]]}}, {"material": "PbZrO₃", "is_an_ordered_model_of_an_alloy": false, "strains_along_the_cell_vectors_in_the_plane_percent": [0.58, 0.58], "principal_strains_in_the_plane_percent": [0.58, 0.58], "strain_along_the_growth_percent": -0.63, "mean_bonds_A": {"Zr–O": 2.11}, "mean_B_O_B_angles_degrees": {"in the plane": 158.2, "across the plane": 156.6}, "electronic_permittivity_r2scan": 5.92, "share_of_exact_exchange": 0.169, "orbitals_of_the_edges_r2scan": {"valence": {"O 2p": 0.768, "Pb 6s": 0.222, "Pb 6p": 0.006}, "conduction": {"O 2s": 0.138, "O 2p": 0.057, "Zr 4s": 0.011, "Zr 5s": 0.011, "Zr 4d": 0.099, "Pb 6p": 0.685}}, "gap_eV": {"r²SCAN": 2.946, "HSE06": 3.521, "dielectric-dependent hybrid": 3.645, "that hybrid with spin–orbit coupling": 3.313}, "structure_before_relaxing_A": {"symbols": ["O", "O", "O", "O", "O", "O", "O", "O", "O", "O", "O", "O", "Zr", "Zr", "Zr", "Zr", "Pb", "Pb", "Pb", "Pb"], "cell": [[5.88, 0.0, 0.0], [0.0, 5.88, 0.0], [0.0, 0.0, 8.238285]], "positions": [[1.323, 1.617, -0.205969], [4.263, 1.323, 0.205969], [1.617, 4.557, -0.205969], [4.557, 4.263, 0.205969], [0.293982, 0.0, 2.059571], [2.646018, 2.94, 2.059571], [1.323, 1.617, 4.325112], [4.263, 1.323, 3.913173], [1.617, 4.557, 4.325112], [4.557, 4.263, 3.913173], [-0.293982, 0.0, 6.178714], [3.233982, 2.94, 6.178714], [0.0, 0.0, 0.0], [2.94, 2.94, 0.0], [0.0, 0.0, 4.119143], [2.94, 2.94, 4.119143], [2.94, 0.0, 2.059571], [0.0, 2.94, 2.059571], [2.94, 0.0, 6.178714], [0.0, 2.94, 6.178714]]}, "structure_after_relaxing_A": {"symbols": ["O", "O", "O", "O", "O", "O", "O", "O", "O", "O", "O", "O", "Zr", "Zr", "Zr", "Zr", "Pb", "Pb", "Pb", "Pb"], "cell": [[5.88, 0.0, 0.0], [0.0, 5.88, 0.0], [0.0, 0.0, 8.21501]], "positions": [[1.311992, 1.626089, 7.882738], [4.251992, 1.313911, 0.332272], [1.628008, 4.566089, 7.882738], [4.568008, 4.253911, 0.332272], [0.424277, 0.037225, 2.053752], [2.515723, 2.977225, 2.053752], [1.311992, 1.626089, 4.439777], [4.251992, 1.313911, 3.775233], [1.628008, 4.566089, 4.439777], [4.568008, 4.253911, 3.775233], [5.455723, -0.037225, 6.161257], [3.364277, 2.902775, 6.161257], [0.0, 0.0, -0.0], [2.94, 2.94, -0.0], [0.0, -0.0, 4.107505], [2.94, 2.94, 4.107505], [3.008521, -0.054253, 2.053752], [-0.068521, 2.885747, 2.053752], [2.871479, 0.054253, 6.161257], [0.068521, 2.994253, 6.161257]]}}], "superlattice": {"thicknesses_A": {"Ba₀.₅Sr₀.₅ZrO₃": 22.9, "PbZrO₃": 26.7}, "atoms_held": [1, 3, 6, 8, 11, 14, 17, 20, 23, 26, 29, 31, 34, 36, 39, 42, 45, 48, 51, 53, 56, 59, 63, 66, 70, 73, 76, 79, 82, 85, 89, 92, 95, 98, 102, 105, 108, 111, 115, 118], "structure_before_relaxing_A": {"symbols": ["O", "O", "O", "O", "O", "O", "O", "O", "O", "O", "O", "O", "O", "O", "O", "O", "O", "O", "O", "O", "O", "O", "O", "O", "O", "O", "O", "O", "O", "O", "O", "O", "O", "Zr", "Zr", "Zr", "Zr", "Zr", "Zr", "Zr", "Zr", "Zr", "Zr", "Zr", "Ba", "Ba", "Ba", "Sr", "Sr", "Sr", "Ba", "Ba", "Sr", "Sr", "Sr", "O", "O", "O", "O", "O", "O", "O", "O", "O", "O", "O", "O", "O", "O", "O", "O", "O", "O", "O", "O", "O", "O", "O", "O", "O", "O", "O", "O", "O", "O", "O", "O", "O", "O", "O", "O", "O", "O", "O", "Zr", "Zr", "Zr", "Zr", "Zr", "Zr", "Zr", "Zr", "Zr", "Zr", "Zr", "Zr", "Zr", "Pb", "Pb", "Pb", "Pb", "Pb", "Pb", "Pb", "Pb", "Pb", "Pb", "Pb", "Pb", "Pb"], "cell": [[5.88, 0.0, 0.0], [0.0, 5.88, 0.0], [0.0, 0.0, 49.579324]], "positions": [[1.317012, 1.623111, 49.268835], [1.317012, 1.623111, 8.009708], [1.317012, 1.623111, 16.329905], [4.28712, 1.347071, 8.336629], [4.28712, 1.347071, 16.656826], [1.59288, 4.532929, 49.562892], [1.59288, 4.532929, 8.303765], [1.59288, 4.532929, 16.623962], [4.562988, 4.256889, 8.630687], [4.562988, 4.256889, 16.950884], [0.19036, 0.260684, 2.080049], [0.19036, 0.260684, 10.400246], [0.19036, 0.260684, 18.720443], [2.66041, 2.770754, 2.080049], [2.66041, 2.770754, 10.400246], [2.66041, 2.770754, 18.720443], [1.317012, 1.623111, 4.470588], [1.317012, 1.623111, 12.790785], [1.317012, 1.623111, 21.110982], [4.28712, 1.347071, 4.143666], [4.28712, 1.347071, 12.463863], [4.28712, 1.347071, 20.78406], [1.59288, 4.532929, 4.176531], [1.59288, 4.532929, 12.496728], [1.59288, 4.532929, 20.816925], [4.562988, 4.256889, 3.849609], [4.562988, 4.256889, 12.169806], [4.562988, 4.256889, 20.490003], [5.68964, 5.619316, 6.240148], [5.68964, 5.619316, 14.560345], [3.21959, 3.109246, 6.240148], [3.21959, 3.109246, 14.560345], [3.21959, 3.109246, 22.880542], [0.0, 0.0, -0.0], [0.0, 0.0, 8.320197], [0.0, 0.0, 16.640394], [2.94, 2.94, 8.320197], [2.94, 2.94, 16.640394], [0.0, 0.0, 4.160099], [0.0, 0.0, 12.480296], [0.0, 0.0, 20.800493], [2.94, 2.94, 4.160099], [2.94, 2.94, 12.480296], [2.94, 2.94, 20.800493], [2.973839, 5.842142, 2.080049], [2.973839, 5.842142, 10.400246], [2.973839, 5.842142, 18.720443], [0.04329, 2.884659, 2.080049], [0.04329, 2.884659, 10.400246], [0.04329, 2.884659, 18.720443], [2.906161, 0.037858, 6.240148], [2.906161, 0.037858, 14.560345], [5.83671, 2.995341, 6.240148], [5.83671, 2.995341, 14.560345], [5.83671, 2.995341, 22.880542], [1.311992, 1.626089, 24.602022], [1.311992, 1.626089, 32.817032], [1.311992, 1.626089, 41.032042], [4.251992, 1.313911, 25.266566], [4.251992, 1.313911, 33.481576], [4.251992, 1.313911, 41.696586], [4.251992, 1.313911, 0.332272], [1.628008, 4.566089, 24.602022], [1.628008, 4.566089, 32.817032], [1.628008, 4.566089, 41.032042], [4.568008, 4.253911, 25.266566], [4.568008, 4.253911, 33.481576], [4.568008, 4.253911, 41.696586], [4.568008, 4.253911, 0.332272], [0.424277, 0.037225, 26.988046], [0.424277, 0.037225, 35.203056], [0.424277, 0.037225, 43.418066], [2.515723, 2.977225, 26.988046], [2.515723, 2.977225, 35.203056], [2.515723, 2.977225, 43.418066], [1.311992, 1.626089, 29.374071], [1.311992, 1.626089, 37.589081], [1.311992, 1.626089, 45.804091], [4.251992, 1.313911, 28.709527], [4.251992, 1.313911, 36.924537], [4.251992, 1.313911, 45.139547], [1.628008, 4.566089, 29.374071], [1.628008, 4.566089, 37.589081], [1.628008, 4.566089, 45.804091], [4.568008, 4.253911, 28.709527], [4.568008, 4.253911, 36.924537], [4.568008, 4.253911, 45.139547], [5.455723, 5.842775, 22.880541], [5.455723, 5.842775, 31.095551], [5.455723, 5.842775, 39.310561], [5.455723, 5.842775, 47.525571], [3.364277, 2.902775, 31.095551], [3.364277, 2.902775, 39.310561], [3.364277, 2.902775, 47.525571], [0.0, 0.0, 24.934294], [0.0, 0.0, 33.149304], [0.0, 0.0, 41.364314], [2.94, 2.94, 24.934294], [2.94, 2.94, 33.149304], [2.94, 2.94, 41.364314], [2.94, 2.94, 0.0], [0.0, 0.0, 29.041799], [0.0, 0.0, 37.256809], [0.0, 0.0, 45.471819], [2.94, 2.94, 29.041799], [2.94, 2.94, 37.256809], [2.94, 2.94, 45.471819], [3.008521, 5.825747, 26.988046], [3.008521, 5.825747, 35.203056], [3.008521, 5.825747, 43.418066], [5.811479, 2.885747, 26.988046], [5.811479, 2.885747, 35.203056], [5.811479, 2.885747, 43.418066], [2.871479, 0.054253, 22.880541], [2.871479, 0.054253, 31.095551], [2.871479, 0.054253, 39.310561], [2.871479, 0.054253, 47.525571], [0.068521, 2.994253, 31.095551], [0.068521, 2.994253, 39.310561], [0.068521, 2.994253, 47.525571]]}, "structure_after_relaxing_A": {"symbols": ["O", "O", "O", "O", "O", "O", "O", "O", "O", "O", "O", "O", "O", "O", "O", "O", "O", "O", "O", "O", "O", "O", "O", "O", "O", "O", "O", "O", "O", "O", "O", "O", "O", "Zr", "Zr", "Zr", "Zr", "Zr", "Zr", "Zr", "Zr", "Zr", "Zr", "Zr", "Ba", "Ba", "Ba", "Sr", "Sr", "Sr", "Ba", "Ba", "Sr", "Sr", "Sr", "O", "O", "O", "O", "O", "O", "O", "O", "O", "O", "O", "O", "O", "O", "O", "O", "O", "O", "O", "O", "O", "O", "O", "O", "O", "O", "O", "O", "O", "O", "O", "O", "O", "O", "O", "O", "O", "O", "O", "Zr", "Zr", "Zr", "Zr", "Zr", "Zr", "Zr", "Zr", "Zr", "Zr", "Zr", "Zr", "Zr", "Pb", "Pb", "Pb", "Pb", "Pb", "Pb", "Pb", "Pb", "Pb", "Pb", "Pb", "Pb", "Pb"], "cell": [[5.88, 0.0, 0.0], [0.0, 5.88, 0.0], [0.0, 0.0, 49.579324]], "positions": [[1.405656, 1.557846, 49.310011], [1.317012, 1.623111, 8.009708], [1.316701, 1.620241, 16.3387], [4.28712, 1.347071, 8.336629], [4.295616, 1.355452, 16.718964], [1.600314, 4.528163, 49.458011], [1.59288, 4.532929, 8.303765], [1.597556, 4.535823, 16.568379], [4.562988, 4.256889, 8.630687], [4.558362, 4.255554, 16.940651], [0.264706, 0.18229, 2.089621], [0.19036, 0.260684, 10.400246], [0.251914, 0.182827, 18.722814], [2.585344, 2.840025, 2.086288], [2.66041, 2.770754, 10.400246], [2.605709, 2.868299, 18.729337], [1.3244, 1.606613, 4.469144], [1.317012, 1.623111, 12.790785], [1.298547, 1.672017, 21.067779], [4.307763, 1.367536, 4.079708], [4.28712, 1.347071, 12.463863], [4.325632, 1.39236, 20.629337], [1.582376, 4.522575, 4.265029], [1.59288, 4.532929, 12.496728], [1.633414, 4.57773, 21.002564], [4.547127, 4.262325, 3.857426], [4.562988, 4.256889, 12.169806], [4.590136, 4.264013, 20.469335], [5.664112, 5.635627, 6.244397], [5.68964, 5.619316, 14.560345], [3.234369, 3.083572, 6.241598], [3.21959, 3.109246, 14.560345], [3.332148, 3.170785, 22.864662], [-0.005644, -0.047216, 0.024807], [0.0, 0.0, 8.320197], [0.002471, -0.016375, 16.643661], [2.94, 2.94, 8.320197], [2.92725, 2.940298, 16.640045], [-0.003003, -0.018266, 4.165129], [0.0, 0.0, 12.480296], [-0.001009, 0.016854, 20.806489], [2.924233, 2.943128, 4.164582], [2.94, 2.94, 12.480296], [2.954557, 2.905077, 20.797181], [2.95518, 5.85449, 2.088327], [2.973839, 5.842142, 10.400246], [2.972673, 5.813213, 18.729401], [-0.007683, 2.818404, 2.106104], [0.04329, 2.884659, 10.400246], [0.001501, 2.841486, 18.710581], [2.909593, 0.04219, 6.243422], [2.906161, 0.037858, 14.560345], [5.840454, 2.996209, 6.238094], [5.83671, 2.995341, 14.560345], [5.886913, 3.074586, 22.821175], [1.268205, 1.666451, 24.589473], [1.311992, 1.626089, 32.817032], [1.314038, 1.625718, 41.02152], [4.252849, 1.32682, 25.108356], [4.251992, 1.313911, 33.481576], [4.263785, 1.321834, 41.664741], [4.379954, 1.430482, 0.272594], [1.613781, 4.563377, 24.607007], [1.628008, 4.566089, 32.817032], [1.62577, 4.561599, 41.061478], [4.545785, 4.27193, 25.227542], [4.568008, 4.253911, 33.481576], [4.582717, 4.243489, 41.66472], [4.538111, 4.30382, 0.366546], [0.408836, -0.181572, 26.97178], [0.424277, 0.037225, 35.203056], [0.372941, 0.196984, 43.423741], [2.565406, 3.130633, 26.967357], [2.515723, 2.977225, 35.203056], [2.534276, 2.744638, 43.418386], [1.341087, 1.596504, 29.330851], [1.311992, 1.626089, 37.589081], [1.33313, 1.609117, 45.81135], [4.28409, 1.348348, 28.768767], [4.251992, 1.313911, 36.924537], [4.248914, 1.304806, 45.181927], [1.592447, 4.531511, 29.359712], [1.628008, 4.566089, 37.589081], [1.64185, 4.575968, 45.708727], [4.515159, 4.301958, 28.685237], [4.568008, 4.253911, 36.924537], [4.584053, 4.240006, 45.209567], [5.525653, 5.686437, 22.865647], [5.489045, 5.722397, 31.085728], [5.455723, 5.842775, 39.310561], [5.493658, 6.062283, 47.531284], [3.355589, 3.082477, 31.087566], [3.364277, 2.902775, 39.310561], [3.300106, 2.760076, 47.521693], [0.006059, 0.051517, 24.905864], [0.0, 0.0, 33.149304], [-0.008497, -0.021235, 41.353048], [2.912889, 2.869798, 24.905614], [2.94, 2.94, 33.149304], [2.958964, 2.976216, 41.353236], [2.975679, 2.965772, 0.028812], [-0.010944, 0.053864, 29.034156], [0.0, 0.0, 37.256809], [0.006081, -0.067086, 45.473755], [2.943165, 2.882411, 29.041022], [2.94, 2.94, 37.256809], [2.947508, 3.010189, 45.471647], [2.96268, 5.605255, 26.955173], [3.008521, 5.825747, 35.203056], [2.985678, 6.075635, 43.435997], [5.80815, 3.155006, 26.961119], [5.811479, 2.885747, 35.203056], [5.8689, 2.731233, 43.415256], [2.924054, -0.222995, 22.870042], [2.872679, -0.127732, 31.059972], [2.871479, 0.054253, 39.310561], [2.920802, 0.270973, 47.509059], [0.064456, 3.088894, 31.084004], [0.068521, 2.994253, 39.310561], [0.05656, 2.690559, 47.574696]]}}, "run_times": ["r²SCAN relaxation of a strained layer in the DFT code, 4 runs (20 atoms): 49 to 77 s each on 16 vCPUs (AMD EPYC, Intel Xeon).", "r²SCAN bands and permittivity of a strained layer in the DFT code, 2 runs (20 atoms): 72 to 97 s each on 16 vCPUs (AMD EPYC, Intel Xeon).", "r²SCAN, HSE06, dielectric-dependent hybrid and spin–orbit levels of a strained layer in the DFT code, 2 runs (20 atoms): 147 to 243 s each on 16 vCPUs (AMD EPYC, Intel Xeon).", "r²SCAN relaxation of the superlattice (120 atoms): 260 s on 16 vCPUs (Intel Xeon)."]}